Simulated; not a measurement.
{"formula": "Mg3Se2S", "space_group": "Immm", "property": "dielectric response", "method": {"name": "r²SCAN perturbation theory, at 0 K", "program": "dft", "known_error": "In our tests against measurements, in r²SCAN, electronic permittivities of main-group and closed-shell compounds were typically 4% too high (65 crystals), and static ones under 20 were 4% off (85, mostly measured at room temperature)."}, "notes": ["The indices and the reflectance, at normal incidence, hold well below the gap and above the vibrations, and the polarisability is by Clausius and Mossotti's relation. A single permittivity is a mean over directions, and the single index and the reflectance follow from the mean electronic permittivity. The principal indices are listed lowest first, and the birefringence is their spread.", "Tensors have x along a and y in the plane of a and b, and a Born tensor is that of the atom at its site's listed position, with a row for each direction of the field. An element's sites are numbered in the structure's order.", "The listed frequencies are harmonic, at Γ and transverse, with each degenerate set given once. Stability away from Γ wasn't calculated.", "The remaining notes are on the crystal's structure and ground state.", "The gap in r²SCAN is typically 20 to 30% too narrow, by our tests."], "caution": "Some of these results are doubtful; see the notes after them.", "structure": {"cell": {"a": 3.803, "b": 5.39, "c": 11.43}, "sites": [["Mg", "2a", 0, 0, 0], ["Mg", "4i", 0, 0, 0.3417], ["Se", "4j", 0.5, 0, 0.1672], ["S", "2d", 0.5, 0, 0.5]], "relaxed_in": "r²SCAN", "starting_structure": "a calculated one from the Alexandria database"}, "values": {"static_permittivity": 17.2, "electronic_permittivity": 5.47, "ionic_permittivity": 11.7, "refractive_index": 2.34, "principal_refractive_indices": [2.337, 2.337, 2.34], "birefringence": 0.003, "reflectance_below_the_gap": 0.161, "electronic_polarisability_Å3_per_formula_unit": 16.7, "static_permittivity_tensor": [[16.6, 0, 0], [0, 18.5, 0], [0, 0, 16.4]], "electronic_permittivity_tensor": [[5.48, 0, 0], [0, 5.46, 0], [0, 0, 5.46]], "born_charges_e": [{"site": "Mg1", "mean": 2.37, "tensor": [[2.41, 0, 0], [0, 2.27, 0], [0, 0, 2.43]]}, {"site": "Mg2", "mean": 2.38, "tensor": [[2.36, 0, 0], [0, 2.43, 0], [0, 0, 2.36]]}, {"site": "Se", "mean": -2.31, "tensor": [[-2.32, 0, 0], [0, -2.3, 0], [0, 0, -2.31]]}, {"site": "S", "mean": -2.51, "tensor": [[-2.49, 0, 0], [0, -2.52, 0], [0, 0, -2.53]]}], "infrared_active_frequencies_cm-1": [137, 139, 178, 205, 209, 215, 228, 244, 260], "permittivity_that_each_adds": [1.89, 0.92, 2.54, 1.94, 0.94, 1.84, 0.53, 1.09, 0.0], "other_optical_frequencies_cm-1": [113, 129, 167, 173, 235, 250], "highest_polar_longitudinal_frequency_cm-1": 355}, "ground_state": {"method": "r²SCAN", "program": "dft", "energy_above_hull_meV_per_atom": 18, "magnetic_order": "none"}, "notes_on_the_results": {"notes": ["The k-mesh may be coarse for the vibrations. It wasn't refined further, since a small error in their forces would change the static permittivity by under 4%.", "Of the 11.7 that the ions add to the mean permittivity, 2.54 comes from the vibration at 178 cm⁻¹ (kinetic energy 63% Mg and 34% Se), 1.94 from that at 205 cm⁻¹ (73% S and 27% Mg) and 1.89 from that at 137 cm⁻¹ (86% Mg and 14% Se). The polar vibrations' mean frequency, weighted by what each adds and taken over inverse squares, is 179 cm⁻¹.", "The lowest optical vibration's kinetic energy is 90% Se, and the highest one's 83% Mg and 12% S.", "The structure's symmetry forbids piezoelectricity."]}, "run_times": {"this_property": ["r²SCAN DFPT Γ-point phonons, permittivity and Born charges with their ground state (6 atoms, 128 k-points, further k-points of its own for the field's response): 26 s on 16 vCPUs (AMD EPYC)."]}}